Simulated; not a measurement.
{"formula": "Pd2AlBi", "space_group": "P4/mmm", "property": "Bader charges", "method": {"name": "r²SCAN, with Bader's analysis of the density", "program": "our DFT code", "known_error": "In our tests on over 100 crystals, our DFT code's and VASP's mean charges of an element differed by 0.01 e in the median, and by about 0.3 e at most, in perchlorates, where our DFT code's match a calculation with all the electrons."}, "notes": ["A Bader charge is not an oxidation state: in a salt it's usually smaller, and in an alloy it also counts how the atoms share the space.", "Our own script averages the atoms' charges, and gives any maximum of the density on a bond between two like atoms of a non-metal or metalloid to those atoms.", "Electrons between the atoms, as in an electride, count as an atom's unless the density has a maximum there.", "The values leave out spin–orbit coupling."], "values": {"mean_charges_e": {"Pd": -1.05, "Al": 1.86, "Bi": 0.23}, "mean_basin_volumes_Å3": {"Pd": 20.8, "Al": 6.7, "Bi": 23.5}}, "structure": {"cell": {"a": 3.145, "c": 7.249}, "sites": [["Pd", "2g", 0, 0, 0.1926], ["Al", "1c", 0.5, 0.5, 0], ["Bi", "1d", 0.5, 0.5, 0.5]], "relaxed_in": "r²SCAN", "starting_structure": "a calculated one from the Alexandria database"}, "ground_state": {"method": "r²SCAN", "program": "our DFT code", "energy_above_hull_meV_per_atom": 123, "magnetic_order": "none"}, "run_times": {"this_property": ["Our DFT code, r²SCAN single point with Bader charges (4 atoms, 2,904 k-points): 21 s on 4 vCPUs (AMD EPYC)."]}}